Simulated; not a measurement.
{"formula": "CoGaCrO4", "space_group": "P4_122", "property": "refractive index and optical absorption", "method": {"name": "r²SCAN+U by independent particles, moved to HSE06's gap, without excitons, local fields, phonons or spin–orbit coupling", "program": "dft", "known_error": "We have no test on magnets, and in our tests on 54 other crystals with direct gaps over 1.2 eV, it missed the refractive index measured below the gap by 3% on average."}, "notes": ["In a magnet one shift for all transitions is crude, and those within an ion's own shell, which colour many such crystals, are missing.", "The onsets share the error of HSE06's gap. In our tests on 44 magnetic insulators of 3d metals, HSE06 missed the measured gap, mostly an edge of absorption, by 0.7 eV on average, and was usually too wide.", "The remaining notes are on the crystal's structure and ground state.", "In our tests on oxides, the gap in r²SCAN with a U missed measured ones by 0.5 eV on average, and was about as often too wide as too narrow.", "r²SCAN+U can choose the wrong magnetic order, or give one to a crystal that really has none."], "structure": {"cell": {"a": 5.899, "c": 8.262}, "sites": [["Co", "4a", 0, 0.246, 0], ["Ga", "4c", 0.2532, 0.2532, 0.375], ["Cr", "4b", 0.5, 0.2486, 0], ["O", "8d", 0.0099, 0.2624, 0.7488], ["O", "8d", 0.2615, 0.4901, 0.9908]], "relaxed_in": "r²SCAN+U (U = 2.3 eV on Co and 1 eV on Cr)", "starting_structure": "a calculated one from the Open Quantum Materials Database"}, "values": {"refractive_index_at_long_wavelengths": 2.06, "electronic_permittivity": 4.23, "refractive_index_at_589_nm": 2.11, "refractive_index_at_589_nm_by_polarisation": {"across c": 2.1, "along c": 2.13}, "birefringence_at_long_wavelengths": 0.017, "birefringence_at_589_nm": 0.023, "abbe_number": 27, "onset_of_direct_absorption_at_1_per_μm_eV": 4.22, "onset_above_band_gap_eV": 0.28, "onset_of_direct_absorption_at_10_per_μm_eV": 4.44, "direct_absorption_at_589_nm_per_μm": 0, "efficiency_of_an_ideal_solar_cell_0.5_μm_thick_by_direct_absorption_percent": 0.0}, "ground_state": {"method": "r²SCAN+U", "program": "dft", "energy_above_hull_meV_per_atom": 19, "magnetic_order": "antiferromagnetic"}, "notes_on_the_results": {"notes": ["Every transition is moved up by 0.94 eV, which makes the least direct gap 3.96 eV, as in HSE06. That is also its band gap, to within 0.02 eV.", "The transition across r²SCAN+U's least direct gap, at Γ, is forbidden or nearly so: its Kane energy 2|p|²/m is under 0.01 eV. The first transition at that point whose mean Kane energy is 1 eV or more lies 1.63 eV higher.", "Some polarisation reaches 1 per μm at 4.16 eV, and at 4.27 eV all of them do, a spread of 0.10 eV. By axis, it is first reached at 4.27 eV across c and 4.16 eV along c.", "Up to 11 eV, the mean ε₂, smoothed by 0.1 eV, has a peak of 6.2 at 8.1 eV."]}, "run_times": {"this_property": ["HSE06 single point (28 atoms, 32 k-points, spin-polarised): 85 s on 16 vCPUs (AMD EPYC).", "r²SCAN+U single point with independent-particle optics (28 atoms, 150 k-points, 75-point k-mesh for the optics, 246 bands, k·p interpolation between the k-points, spin-polarised): 1.7 min on 16 vCPUs (AMD EPYC).", "r²SCAN+U single point with independent-particle optics (28 atoms, 150 k-points, 1 k-point for the optics, 80 empty bands, spin-polarised): 2.4 min on 16 vCPUs (AMD EPYC).", "Together these used 89 vCPU-minutes."]}}